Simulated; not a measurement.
{"formula": "CoGeO3", "space_group": "R-3", "property": "orbital make-up of the electronic states", "method": {"name": "r²SCAN+U (U = 2.3 eV on Co), with Löwdin's projections of the states", "program": "our DFT code", "known_error": "In our tests on eleven compounds of Cr to Ni, VASP's U, which acts on other orbitals than our DFT code's, gave the d states 1 to 9 points more of the valence edge, in one made the lowest empty state another band's, and moved the d states' centre up by up to 0.4 eV and the anion's p down by up to 0.6 in the five where those were compared, while another choice of orbitals often changes a share by 10 to 60% of itself."}, "notes": ["Our DFT code projects the states on free atoms' orbitals, made orthogonal by Löwdin's method, and our own script averages over energy, so counts and shares are approximate.", "A shell's centre is the mean energy of the middle 80% of its filled states, over all its element's atoms, and its marks are the means around their 10% and 90% points. Its count includes its share of the bonds, so a formally empty shell has one too.", "What a shell has below the lowest energy that is counted, as in the 2s bands of N, O and F, is left out, so its count can be short.", "Energies are from the valence-band top, and states are counted down to −12 eV, or −17 for Ge 4s. A shell may have gaps between its marks, so its centre is a mean and needn't be a level. Weight in a distant band can pull a mark far out, and the centre too.", "The U lowers the filled states of the shell that it acts on and raises the empty ones, so these figures depend on its size.", "The shares of the highest filled and the lowest empty state are means over any states that are degenerate with them. Those within 0.3 eV can differ, since a flatter band nearby can outweigh that state.", "The rest of the states lies in shells that aren't named, such as most elements' outer s, or in no orbital, as between the atoms. At the lowest empty state it is so large that the named shells are a poor description. Most metals' empty p shells aren't projected on, so their neighbours' counts and shares take in part of that weight.", "The remaining notes are on the crystal's structure and ground state.", "In our tests on oxides, the gap in r²SCAN with a U missed measured ones by 0.5 eV on average, and was about as often too wide as too narrow.", "r²SCAN+U can choose the wrong magnetic order, or give one to a crystal that really has none."], "caution": "The crystal's structure or ground state is in some doubt; see the notes after the results.", "structure": {"cell": {"a": 4.967, "c": 13.887}, "sites": [["Co", "6c", 0, 0, 0.1382], ["Ge", "6c", 0, 0, 0.3451], ["O", "18f", 0.0161, 0.3764, 0.924]], "relaxed_in": "r²SCAN+U (U = 2.3 eV on Co)", "starting_structure": "a calculated one from the Alexandria database"}, "values": {"filled_shells": {"Co 3d": {"electrons_per_atom": 7.2, "centre_eV": -2.44, "lower_mark_eV": -5.2, "upper_mark_eV": -0.3}, "Ge 4s": {"electrons_per_atom": 0.6, "centre_eV": -8.2, "lower_mark_eV": -9.2, "upper_mark_eV": -5.0}, "Ge 4p": {"electrons_per_atom": 0.9, "centre_eV": -5.21, "lower_mark_eV": -6.6, "upper_mark_eV": -2.6}, "O 2p": {"electrons_per_atom": 5.1, "centre_eV": -3.45, "lower_mark_eV": -6.9, "upper_mark_eV": -1.0}}, "shares_within_0.3_eV_of_the_valence_band_top_percent": {"Co 3d": 70, "O 2p": 28, "the rest": 1}, "shares_within_0.3_eV_of_the_conduction_band_bottom_percent": {"Co 3d": 66, "Ge 4s": 11, "O 2p": 4, "the rest": 19}, "shares_of_the_highest_filled_state_percent": {"Co 3d": 71, "O 2p": 28, "the rest": 1}, "shares_of_the_lowest_empty_state_percent": {"Ge 4s": 26, "Co 3d": 10, "O 2p": 4, "the rest": 60}}, "ground_state": {"method": "r²SCAN+U", "program": "our DFT code", "energy_above_hull_meV_per_atom": 4, "magnetic_order": "antiferromagnetic"}, "notes_on_the_results": {"notes": ["The remaining notes are on the crystal's structure and ground state.", "The electrons with a U may settle in several states, and this is the lowest that a search found in this cell."]}, "run_times": {"this_property": ["Our DFT code, r²SCAN+U single point with density of states (20 atoms, 6×6×6 k-mesh, 13×13×13 k-mesh for the density of states, spin-polarised): 55 s on 16 vCPUs (AMD EPYC)."]}}